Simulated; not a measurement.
{"formula": "Ni5Pd", "space_group": "Cmmm", "property": "plasma frequency and Fermi velocity", "method": {"name": "r²SCAN", "program": "The DFT code and BoltzTraP2 26.3.1", "known_error": "In our tests on 28 metals, its plasma frequencies missed the measured ones by 13% in the median and were mostly too high, most of all in the magnets Fe and FeSn, at 1.7 and 2.6 times the measured."}, "notes": ["BoltzTraP2 interpolated the bands from 3254 irreducible k-points. The sums over the Fermi surface are at 300 K, without spin–orbit coupling. The plasma frequency is Drude's, unscreened. All electrons are taken to have one mean free path λ, which isn't calculated. Correlations that make electrons heavier are left out.", "These are the figures of the magnetic order that is given, and can change much with that order.", "The remaining notes are on the crystal's structure and ground state.", "r²SCAN can give a metal moments that are too large, or that the real one lacks, and can choose the wrong order."], "structure": {"cell": {"a": 3.57, "b": 10.667, "c": 3.571}, "sites": [["Ni", "2a", 0, 0, 0], ["Ni", "4i", 0, 0.3283, 0], ["Ni", "4j", 0, 0.172, 0.5], ["Pd", "2c", 0.5, 0, 0.5]], "relaxed_in": "r²SCAN", "starting_structure": "a calculated one from the Alexandria database"}, "values": {"plasma_frequency_eV": 6.71, "rms_fermi_velocity_1e5_m_per_s": 4.0, "resistivity_times_mean_free_path_1e-16_ohm_m2": 5.72, "lowest_plasma_frequency_eV": 6.68, "highest_plasma_frequency_eV": 6.75, "resistivity_times_mean_free_path_along_best_axis_1e-16_ohm_m2": 5.55, "resistivity_times_mean_free_path_along_worst_axis_1e-16_ohm_m2": 6.05, "spin_polarisation_of_current_percent": 24}, "ground_state": {"method": "r²SCAN", "program": "dft", "energy_above_hull_meV_per_atom": 33, "magnetic_order": "ferromagnetic"}, "notes_on_the_results": {"notes": ["The plasma frequency is 6.75 eV along a, 6.71 along b and 6.68 along c, with a root mean square of 6.71.", "The resistivity times λ is 5.55 × 10⁻¹⁶ Ω m² along a, 5.58 along c and 6.05 along b, with a harmonic mean of 5.72.", "The mean plasma frequency is 5.28 eV for the majority spin and 4.14 eV for the minority spin, which add in squares. In these sums the two spins have 0.14 and 1.08 states per eV and atom, with root-mean-square velocities of 9.23 and 2.62 × 10⁵ m/s. With one relaxation time, the current's spin polarisation is 24%, in favour of the majority spin."]}, "run_times": {"this_property": ["r²SCAN single point with band energies, 13 runs (6 atoms, 1,344 k-points, spin-polarised): from 15 s (bands at 543 k-points) to 21 s (bands at 578 k-points) on 16 vCPUs (AMD EPYC), summing to 4.0 min.", "BoltzTraP2, band interpolation and Boltzmann transport, 3 runs (6 atoms): from 32 s (15 bands, 469 irreducible k-points) to 48 s (16 bands, 1,156 irreducible k-points) on 4 vCPUs (Intel Xeon), summing to 1.9 min.", "BoltzTraP2, band interpolation and Boltzmann transport (6 atoms, 16 bands, 3,254 irreducible k-points): 64 s on 32 vCPUs (Intel Xeon).", "Together these used 1.7 vCPU-hours."]}}